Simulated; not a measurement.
{"title": "On α-AlF₃(01-12) at its sixfold site, Si(CH₃)₃(NMe₂) hands one NMe₂ to one Al atom, and leaves with one of the surface's halogen atoms", "sort": "barrier of a ligand exchange", "process": "A model of a step in thermal atomic layer etching. Materials and reagents are varied systematically, so this pair needn't be a known or workable etch.", "equation": "F* + Si(CH₃)₃(NMe₂) → NMe₂* + SiF(CH₃)₃", "notation": "A star marks what is bound to the surface. Each gas is the one written molecule, though some would condense or form dimers, as those of Al and Ga do strongly. NMe₂ is dimethylamide.", "surface": "α-AlF₃(01-12) at its sixfold site. The reacting atom is one of the top Al atoms, chosen for its bonds to F. It starts with 6 F as neighbours, of which 1 F is terminal. Only paths that hand the ligand to that atom were searched.", "series": [{"series": "On fluorides and fluorinated surfaces, Si(CH₃)₃(NMe₂) hands one NMe₂ to a metal atom, and leaves with one of the surface's halogen atoms", "what_changes": "the surface", "here": "α-AlF₃(01-12) at its sixfold site"}, {"series": "On surfaces of AlF₃, Si(CH₃)₃(NMe₂) hands one NMe₂ to a metal atom, and leaves with one of the surface's halogen atoms", "what_changes": "the face or the site", "here": "α-AlF₃(01-12) at its sixfold site"}, {"series": "On α-AlF₃(01-12) at its sixfold site, a reagent hands one NMe₂ to one Al atom, and leaves with one of the surface's halogen atoms", "what_changes": "the reagent", "here": "Si(CH₃)₃(NMe₂)"}, {"series": "On α-AlF₃(01-12) at its sixfold site, Si(CH₃)₃L hands one L to one Al atom, and leaves with one of the surface's halogen atoms", "what_changes": "the ligand L", "here": "NMe₂"}], "method": {"slab": "The slab was cut from the crystal, at r²SCAN+rVV10's lattice, as a stoichiometric and nonpolar one whose ending the learned potential PET-MAD chose. Both its sides were relaxed in r²SCAN+rVV10 before its lowest atoms were held. For this record DFT relaxed all but the 56 held atoms of the slab's 192 (Al₄₈F₁₄₄), in a periodic cell of 13.87 by 13.87 Å at 88° (1.92 nm²) that is 27.5 Å high.", "dft": "Plane-wave PAW DFT, with a cutoff of 570 eV (around which the plane waves fade out), the Γ point alone, Gaussian smearing of 0.02 eV and a dipole correction. Each gas is one molecule in a box, at the same cutoff. Structures were converged on r²SCAN+rVV10's own forces, to 0.03 eV/Å unless a doubt says otherwise, by our optimiser, in which a learned potential only chooses the next point. Each energy is then a single point with a search for lower electronic states, magnetic ones included. The values in HSE06-D3(BJ), rev-vdW-DF2, RPBE and ωB97M-V are such single points on r²SCAN+rVV10's structures, and not those methods' own minima or saddles. RPBE has no dispersion term, so can put a state that dispersion binds, as it does a large adsorbed molecule, far too high.", "search": "Paths were searched with the potential PET-MAD (PET-MAD-S 1.6, learned from r²SCAN without spin), with D3(BJ) added. From 15 choices of reacting atoms it relaxed 274 poses with the bonds half made, tried to climb from 46 of them to saddles, and drove the bonds from 20 other starts, and found 23 paths, repeats included. The choices were of these sorts: Si goes to a terminal F of the same Al atom; Si goes to a bridging F of the same Al atom; Si goes to a bridging F that isn't bonded to that Al atom; Si goes to a terminal F that isn't bonded to that Al atom. 2 of the lowest paths were then tried in DFT. The record gives one that runs downhill from the gas if there is one, and otherwise the lowest, preferring those without side reactions. Each saddle has a negative curvature in DFT, and was followed down on both sides. A lower path, or another reaction altogether, may exist. Any barrier between the gas and the path's start wasn't searched for in DFT. Where a path's products lie above its saddle, it was ranked mostly by their energy in the potential. The potential also searched for deeper bound states, from about 30 starts in which the ligand had already passed. In r²SCAN+rVV10, none had a rise to the products over 0.1 eV above the path's largest.", "zero_point_terms": "They are harmonic, from the vibrations of 14 atoms at and around the reacting bonds, with all the others held. None is given for a value whose free molecule isn't wholly among those atoms.", "warnings": "The optimiser's points go through the program's interface for dynamics, which can warn of a trajectory's energy whenever the search jumps to an unrelated structure. A real change of electronic state at a given structure shows against its single point, and is then listed as a doubt."}, "known_errors": ["This sort missed our check against the temperatures at which chlorosilanes begin to exchange Cl for F on fluoride powders, which tests only an order. Over 14 cases, the path's highest point over the free reagent in r²SCAN+rVV10 put 16 of 22 like pairs (73%) in the measured order, where the mark was 75% and chance gives 50%. No other reagent or sort of surface was tested. Si(CH₃)₄, which doesn't react, lay above SiCl₄ on 5 of the 5 fluorides that have both values, where the mark was 5 of 6. No single step's measured barrier was found.", "A search with twice the effort and another seed led DFT to a highest saddle or a product over 0.1 eV lower in 8 of 28 repeated cases (by up to 1.19 eV), and to another sort of outcome in 3. On bare oxides alone, it found a lower one in 4 of 7. A finer k-mesh changed 14 cases' energies by 0.003 eV on average (0.4% of their mean size), and by at most 0.01.", "Molecules and crystals passed our check of the changes between like cases, against measured or tabulated enthalpies, which include the vibrations that these energies lack. r²SCAN+rVV10's mean errors, with their shares of the enthalpies' mean size, were 0.17 eV (5%) for 19 sublimations of halides, 0.10 eV (9%) for 13 gaseous dimers and adducts, 0.31 eV (33%) for 9 gas reactions that each exchange two to four F for Cl (half of it from InF₃ alone) and 0.33 eV (35%) for 4 reactions that form gaseous acetylacetonates. In the first two groups its values mostly lie above the enthalpies. On r²SCAN+rVV10's structures the four shares were 4, 8, 50 and 52% in HSE06-D3(BJ); 11, 10, 39 and 46% in rev-vdW-DF2; 43, 42, 41 and 53% in RPBE; 4, 5, 35 and 24% in ωB97M-V.", "Energies are electronic ones, extrapolated to no smearing, with no zero-point, thermal or entropy terms and no spin–orbit coupling. They hold for this slab and coverage, and the slab's size wasn't varied for this case."], "doubts": ["Some of these results are doubtful; see the notes after them."], "reacting_bonds": {"site_and_mechanism": "Si goes to a terminal F of the same Al atom", "bonds_to_form": ["N206–Al18", "Si193–F178"], "bonds_to_break": ["Si193–N206"], "bonds_free_to_break_or_stay": ["F178–Al18"]}, "outcome": "One saddle was found on the path. The step's largest rise is from the adsorbed complex to the products apart.", "values": [{"quantity": "barrier", "definition": "The energy of the saddle less that of the adsorbed complex. The path itself starts 0.35 eV above the latter, and no barrier between those two was calculated.", "eV": {"r²SCAN+rVV10": 1.07, "HSE06-D3(BJ)": 1.07, "rev-vdW-DF2": 0.92, "RPBE": 0.72, "ωB97M-V": 1.08}, "agreement": "The slab's 4 methods with dispersion span 0.16 eV, or 15% of r²SCAN+rVV10's value.", "zero_point_term_to_add_eV": {"r²SCAN+rVV10": -0.03}}, {"quantity": "saddle's energy from the gas", "definition": "The energy of the saddle less that of the reactants apart. It's negative where the saddle lies below the gas's level.", "eV": {"r²SCAN+rVV10": -0.49, "HSE06-D3(BJ)": -0.27, "rev-vdW-DF2": -0.27, "RPBE": 1.27, "ωB97M-V": -0.48}, "agreement": "The slab's 4 methods with dispersion agree on the sign, and span 0.22 eV, or 45% of r²SCAN+rVV10's value. RPBE, without dispersion, has the opposite sign to r²SCAN+rVV10."}, {"quantity": "reverse barrier", "definition": "The energy of the saddle less that of the path's end.", "eV": {"r²SCAN+rVV10": 0.93, "HSE06-D3(BJ)": 0.99, "rev-vdW-DF2": 0.86, "RPBE": 1.02, "ωB97M-V": 0.88}, "agreement": "The slab's 4 methods with dispersion span 0.13 eV, or 14% of r²SCAN+rVV10's value.", "zero_point_term_to_add_eV": {"r²SCAN+rVV10": -0.02}}, {"quantity": "largest rise", "definition": "Each method's own largest rise from one state to a later one, between the reactants and the products, among the states that it calculated. In r²SCAN+rVV10 it's from the adsorbed complex to the products apart.", "eV": {"r²SCAN+rVV10": 1.77, "HSE06-D3(BJ)": 1.62, "rev-vdW-DF2": 1.45, "RPBE": 1.27, "ωB97M-V": 1.84}, "agreement": "The slab's 4 methods with dispersion span 0.39 eV, or 22% of r²SCAN+rVV10's value."}, {"quantity": "adsorption energy", "definition": "The energy of the adsorbed complex less that of the reactants apart. It's negative where the gas binds, before it reacts. Only places near the reacting sites were searched.", "eV": {"r²SCAN+rVV10": -1.56, "HSE06-D3(BJ)": -1.34, "rev-vdW-DF2": -1.19, "RPBE": 0.55, "ωB97M-V": -1.56}, "agreement": "The slab's 4 methods with dispersion agree on the sign, and span 0.37 eV, or 24% of r²SCAN+rVV10's value. RPBE, without dispersion, has the opposite sign to r²SCAN+rVV10."}, {"quantity": "reaction energy", "definition": "The energy of the products apart less that of the reactants apart. It's negative where the step releases energy. The surface after was relaxed from this path's end, and may not be in its lowest form.", "eV": {"r²SCAN+rVV10": 0.21, "HSE06-D3(BJ)": 0.28, "rev-vdW-DF2": 0.26, "RPBE": 0.62, "ωB97M-V": 0.28}, "agreement": "The slab's 4 methods with dispersion agree on the sign, and span 0.07 eV, or 33% of r²SCAN+rVV10's value. RPBE, without dispersion, has the same sign as r²SCAN+rVV10."}, {"quantity": "reaction energy before anything leaves", "definition": "The energy of the path's end less that of the reactants apart.", "eV": {"r²SCAN+rVV10": -1.42, "HSE06-D3(BJ)": -1.26, "rev-vdW-DF2": -1.13, "RPBE": 0.25, "ωB97M-V": -1.36}, "agreement": "The slab's 4 methods with dispersion agree on the sign, and span 0.29 eV, or 20% of r²SCAN+rVV10's value. RPBE, without dispersion, has the opposite sign to r²SCAN+rVV10."}, {"quantity": "desorption energy of what leaves", "definition": "The energy of the products apart less that of the path's end. It includes the surface's relaxation afterwards, and no barrier to it was searched for.", "eV": {"r²SCAN+rVV10": 1.63, "HSE06-D3(BJ)": 1.55, "rev-vdW-DF2": 1.39, "RPBE": 0.37, "ωB97M-V": 1.64}, "agreement": "The slab's 4 methods with dispersion agree on the sign, and span 0.25 eV, or 15% of r²SCAN+rVV10's value. RPBE, without dispersion, has the same sign as r²SCAN+rVV10."}, {"quantity": "reaction energy once the surface has settled", "definition": "The same equation's energy, with the surface after in the lowest form that a separate search found for the ligand on that atom. It was relaxed by DFT, at a cutoff of 570 eV throughout, and no path to it was calculated. This record's doubts don't cover that form.", "eV": {"r²SCAN+rVV10": 0.0, "rev-vdW-DF2": 0.08, "RPBE": 0.52, "HSE06-D3(BJ)": 0.11, "ωB97M-V": 0.08}, "agreement": "The slab's 4 methods with dispersion span 0.11 eV."}], "notes": ["No rate is given, since the barrier or the vibrations that were calculated don't support one."], "states": {"about": "All of these are r²SCAN+rVV10's, unless a key names another method. An atom's number is its place in the cell, and a bonded neighbour is any atom within about 1.3 times the sum of the covalent radii, which at a saddle can be a mere contact. Energies count from the surface before the step, with any arriving gas far away. An imaginary wavenumber is from DFT's curvature along a direction that the optimiser's model gave, so its size is a lower limit. A slab's gap and edges are those of the whole thin slab at its k-points, surface states and underside included, so they aren't the material's own. Where a molecule has no bound empty level, its LUMO is a state of its box. The dipole is the whole cell's, and is positive where its positive end is on top.", "in_order": [{"state": "the surface before the step", "is": "a minimum", "lengths_Å": {"F178–Al18": 1.66}, "bonded_neighbours_Å": {"Al18": "F178 1.66, F65 1.83, F117 1.84, F105 1.85, F104 1.86, F61 1.90", "F178": "Al18 1.66"}, "bader_charges_e": {"Al18": 2.66, "F178": -0.87}, "gap_eV": {"r²SCAN+rVV10": 6.76, "HSE06-D3(BJ)": 8.19}, "band_edges_from_the_vacuum_eV": {"r²SCAN+rVV10": {"highest_filled": -10.18, "lowest_empty": -3.42}, "HSE06-D3(BJ)": {"highest_filled": -11.36, "lowest_empty": -3.17}}, "dipole_e_Å": 0.0}, {"state": "the arriving gas", "is": "a molecule of SiC₅H₁₅N", "lengths_Å": {"Si193–N206": 1.74}, "bonded_neighbours_Å": {"Si193": "N206 1.74, C202 1.87, C198 1.87, C194 1.88", "N206": "C208 1.45, C207 1.45, Si193 1.74"}, "bader_charges_e": {"Si193": 3.02, "N206": -1.51}, "homo_lumo_gap_eV": {"r²SCAN+rVV10": 4.76, "HSE06-D3(BJ)": 5.12}}, {"state": "the adsorbed complex", "is": "a minimum off the path, the lowest that was found with the gas whole, which may lie at another site", "energy_eV": -1.56, "lengths_Å": {"Si193–N206": 1.86, "N206–Al16": 2.09, "C208–Al16": 2.95}, "bonded_neighbours_Å": {"Al16": "F101 1.79, F103 1.80, F104 1.81, F100 1.82, F102 1.94, N206 2.09", "Si193": "C194 1.86, C202 1.87, C198 1.87, N206 1.86", "N206": "C207 1.50, C208 1.51, Si193 1.86, Al16 2.09", "C208": "H214 1.08, H212 1.08, H213 1.09, N206 1.51"}, "bader_charges_e": {"Al16": 2.64, "Si193": 2.96, "N206": -1.55, "C208": 0.27, "sum over the atoms from the gas": 0.1}, "gap_eV": {"r²SCAN+rVV10": 5.5, "HSE06-D3(BJ)": 6.4}, "dipole_e_Å": 1.08, "other_bonds_since_the_reactants": "Al16–N206 formed"}, {"state": "the path's start", "is": "a minimum", "energy_eV": -1.21, "lengths_Å": {"N206–Al18": 2.09, "Si193–F178": 2.84, "Si193–N206": 1.9, "F178–Al18": 3.5}, "other_bonds_since_the_reactants": "Al17–F178 formed"}, {"state": "the saddle", "is": "a saddle", "energy_eV": -0.49, "lengths_Å": {"N206–Al18": 1.94, "Si193–F178": 1.88, "Si193–N206": 2.52, "F178–Al18": 3.09}, "angles_deg": {"Si193–N206–Al18": 124, "F178–Al18–N206": 60, "N206–Si193–F178": 74, "Al18–F178–Si193": 102}, "imaginary_wavenumber_per_cm": 121, "bonded_neighbours_Å": {"Al18": "F105 1.79, F117 1.83, F104 1.85, F65 1.86, F61 1.97, N206 1.94", "F178": "Al17 1.78, Si193 1.88", "Si193": "C198 1.86, C202 1.87, C194 1.88, F178 1.88", "N206": "C208 1.48, C207 1.49, Al18 1.94"}, "bader_charges_e": {"Al18": 2.63, "F178": -0.91, "Si193": 2.9, "N206": -1.35}, "gap_eV": {"r²SCAN+rVV10": 4.2, "HSE06-D3(BJ)": 5.09}, "dipole_e_Å": 1.02, "other_bonds_since_the_reactants": "Al17–F178 formed"}, {"state": "the path's end", "is": "a minimum", "energy_eV": -1.42, "lengths_Å": {"N206–Al18": 1.85, "Si193–F178": 1.72, "Si193–N206": 3.92, "F178–Al18": 3.57}, "bonded_neighbours_Å": {"Al18": "F105 1.81, F65 1.84, F104 1.86, F117 1.87, F61 1.94, N206 1.85", "F178": "Si193 1.72, Al17 1.85", "Si193": "F178 1.72, C202 1.84, C198 1.84, C194 1.85", "N206": "C208 1.42, C207 1.46, Al18 1.85"}, "bader_charges_e": {"Al18": 2.63, "F178": -0.91, "Si193": 3.02, "N206": -1.4}, "gap_eV": {"r²SCAN+rVV10": 3.26, "HSE06-D3(BJ)": 4.16}, "dipole_e_Å": 1.27, "other_bonds_since_the_reactants": "Al17–F178 formed"}, {"state": "the surface after the step", "is": "a minimum", "lengths_Å": {"N206–Al18": 1.83}, "bonded_neighbours_Å": {"Al18": "N206 1.83, F65 1.84, F104 1.85, F105 1.85, F117 1.86, F61 1.94", "N206": "C208 1.42, C207 1.46, Al18 1.83"}, "bader_charges_e": {"Al18": 2.63, "N206": -1.42}, "gap_eV": {"r²SCAN+rVV10": 3.02, "HSE06-D3(BJ)": 3.92}, "band_edges_from_the_vacuum_eV": {"r²SCAN+rVV10": {"highest_filled": -5.99, "lowest_empty": -2.97}, "HSE06-D3(BJ)": {"highest_filled": -6.64, "lowest_empty": -2.72}}, "dipole_e_Å": 0.49}, {"state": "the leaving gas", "is": "a molecule of SiC₃H₉F", "lengths_Å": {"Si193–F178": 1.61}, "bonded_neighbours_Å": {"F178": "Si193 1.61", "Si193": "F178 1.61, C194 1.86, C198 1.86, C202 1.86"}, "bader_charges_e": {"F178": -0.88, "Si193": 3.06}, "homo_lumo_gap_eV": {"r²SCAN+rVV10": 7.31, "HSE06-D3(BJ)": 7.63}}]}, "structures": {"about": "Positions in Å of the reacting groups and the atoms that hold them, with the vacuum along +z. The minima and saddles are r²SCAN+rVV10's. The slab is periodic in its plane, so two bonded atoms may be printed a cell apart.", "the path's start": "Al17 7.36 0.34 14.82; Al18 10.86 0.39 15.01; F61 11.07 0.02 13.09; F65 12.64 0.07 14.97; F104 11.22 2.14 14.56; F105 9.18 0.69 14.58; F117 10.56 -1.40 15.24; F178 7.68 0.02 16.43; Si193 9.73 0.38 18.36; C194 10.51 0.54 20.06; H195 9.65 0.55 20.75; H196 11.14 -0.30 20.36; H197 11.06 1.47 20.25; C198 9.29 -1.42 18.21; H199 8.91 -1.72 17.25; H200 10.14 -2.04 18.50; H201 8.49 -1.62 18.93; C202 8.49 1.75 18.31; H203 8.29 2.17 17.32; H204 7.53 1.37 18.67; H205 8.80 2.56 18.97; N206 11.07 0.75 17.06; C207 12.26 -0.05 17.54; C208 11.42 2.19 17.30; H209 12.20 -1.08 17.22; H210 12.32 -0.01 18.62; H211 13.18 0.39 17.16; H212 10.57 2.83 17.05; H213 11.66 2.35 18.35; H214 12.31 2.47 16.73", "the saddle": "Al17 7.41 0.37 14.70; Al18 10.78 0.41 14.95; F61 11.13 0.00 13.06; F65 12.62 0.11 15.08; F104 11.20 2.14 14.45; F105 9.14 0.71 14.29; F117 10.48 -1.39 15.11; F178 8.04 0.05 16.33; Si193 8.40 0.59 18.10; C194 9.21 1.74 19.35; H195 8.53 1.66 20.20; H196 10.20 1.47 19.71; H197 9.21 2.79 19.05; C198 8.51 -1.15 18.74; H199 8.60 -1.89 17.95; H200 9.31 -1.28 19.47; H201 7.56 -1.36 19.24; C202 6.68 1.33 18.11; H203 6.67 2.32 17.67; H204 5.93 0.71 17.62; H205 6.38 1.46 19.16; N206 10.59 0.76 16.85; C207 11.33 -0.26 17.62; C208 11.23 2.06 17.18; H209 10.93 -1.26 17.44; H210 11.24 -0.06 18.69; H211 12.40 -0.28 17.39; H212 10.58 2.90 16.91; H213 11.39 2.15 18.25; H214 12.21 2.17 16.72", "the path's end": "Al17 7.37 0.37 14.73; Al18 10.87 0.41 14.95; F61 11.06 -0.04 13.07; F65 12.67 -0.01 14.96; F104 11.22 2.11 14.29; F105 9.12 0.65 14.52; F117 10.54 -1.41 15.20; F178 7.69 0.06 16.53; Si193 7.46 -0.12 18.22; C194 7.76 1.58 18.87; H195 7.29 1.68 19.85; H196 8.82 1.79 18.99; H197 7.32 2.35 18.23; C198 8.75 -1.35 18.70; H199 8.50 -2.34 18.31; H200 9.72 -1.04 18.31; H201 8.83 -1.41 19.79; C202 5.71 -0.65 18.45; H203 5.00 0.06 18.02; H204 5.54 -1.63 18.01; H205 5.51 -0.72 19.52; N206 10.91 0.95 16.71; C207 11.93 0.36 17.57; C208 10.66 2.31 17.06; H209 12.08 -0.70 17.34; H210 11.64 0.42 18.63; H211 12.91 0.86 17.49; H212 9.63 2.62 16.91; H213 10.93 2.53 18.10; H214 11.32 3.08 16.51"}, "notes_on_the_results": {"doubts": ["At the path's start F178 has already moved 3.0 Å, and bonded to a new metal atom. That move's saddle wasn't sought, and may be the higher one.", "In the adsorbed complex, from which the barrier counts, the gas is bonded to Al16 and not to the reacting site. It binds there by 1.56 eV in r²SCAN+rVV10, so much of that value may be its release, and not the reaction's own barrier.", "This path leaves the surface 0.21 eV above its lowest form, so its reaction energy, and any rise to its products, overstate what the exchange has to cost."]}, "run_times": ["search for a molecule's low forms with the learned potential OrbMol-v2, 2 runs (14 to 22 atoms): 22 to 108 s each on 8 vCPUs (AMD EPYC).", "search for the step's paths with the learned potential PET-MAD and D3(BJ) (214 atoms): 13,074 s on 16 vCPUs (AMD EPYC).", "r²SCAN+rVV10 relaxation, with the learned potential PET-MAD choosing the steps, 12 runs (192 to 214 atoms): 77 to 736 s each on 16 vCPUs (AMD EPYC, Intel Xeon).", "r²SCAN+rVV10 single point, with a search for lower electronic states, 15 runs (192 to 214 atoms): 75 to 480 s each on 16 vCPUs (AMD EPYC, AMD EPYC 9755, Intel Xeon, Intel Xeon 6975P-C, Intel Xeon Platinum 8488C).", "r²SCAN+rVV10 relaxation of a molecule in the DFT code, with the learned potential PET-MAD choosing the steps, 3 runs (14 to 22 atoms): 24 to 84 s each on 8 vCPUs (AMD EPYC, Intel Xeon).", "r²SCAN+rVV10 single point of a molecule in the DFT code, with a search for lower electronic states, 5 runs (14 to 22 atoms): 28 to 99 s each on 8 vCPUs (AMD EPYC, Intel Xeon).", "r²SCAN+rVV10 search for saddles and their ends in the DFT code, with the learned potential PET-MAD choosing the steps (214 atoms): 8,173 s on 16 vCPUs (Intel Xeon).", "rev-vdW-DF2 single point of a molecule in the DFT code, with a search for lower electronic states, 4 runs (14 to 22 atoms): 25 to 68 s each on 8 vCPUs (AMD EPYC).", "RPBE single point of a molecule in the DFT code, with a search for lower electronic states, 4 runs (14 to 22 atoms): 15 to 38 s each on 8 vCPUs (AMD EPYC).", "HSE06-D3(BJ) single point of a molecule in the DFT code, with a search for lower electronic states, 2 runs (22 atoms): 17 to 21 s each on one H200.", "ωB97M-V single point of a molecule in the DFT code, with a search for lower electronic states, 3 runs (14 to 22 atoms): 18 to 19 s each on one H200.", "HSE06-D3(BJ) single point of a molecule in the DFT code, with a search for lower electronic states, 2 runs (14 atoms): 38 to 51 s each on 8 vCPUs (AMD EPYC).", "ωB97M-V single point of a molecule in the DFT code, with a search for lower electronic states (14 atoms): 118 s on 8 vCPUs (AMD EPYC).", "rev-vdW-DF2 single point, with a search for lower electronic states, 3 runs (192 to 200 atoms): 48 to 98 s each on 16 vCPUs (AMD EPYC).", "RPBE single point, with a search for lower electronic states, 3 runs (192 to 200 atoms): 39 to 93 s each on 16 vCPUs (AMD EPYC).", "HSE06-D3(BJ) single point, with a search for lower electronic states (192 atoms): 21 s on one H100.", "ωB97M-V single point, with a search for lower electronic states, 2 runs (192 atoms): 36 to 45 s each on one H200.", "rev-vdW-DF2 single points on 4 structures in the DFT code, with a search for lower electronic states (214 atoms): 343 s on 16 vCPUs (AMD EPYC).", "RPBE single points on 4 structures in the DFT code, with a search for lower electronic states (214 atoms): 341 s on 16 vCPUs (AMD EPYC).", "HSE06-D3(BJ) single points on 4 structures in the DFT code, with a search for lower electronic states (214 atoms): 89 s on one H100.", "ωB97M-V single points on 4 structures in the DFT code, with a search for lower electronic states (214 atoms): 197 s on one H100.", "r²SCAN+rVV10 force constants by finite differences in the DFT code, 5 runs (192 to 214 atoms): 500 to 2,991 s each on 16 vCPUs (AMD EPYC, Intel Xeon).", "r²SCAN+rVV10 force constants by finite differences in the DFT code, 2 runs (14 to 22 atoms): 203 to 302 s each on 8 vCPUs (AMD EPYC).", "search for bound states with the learned potential PET-MAD and D3(BJ) (214 atoms): 818 s on 16 vCPUs (AMD EPYC).", "HSE06-D3(BJ) single point, with a search for lower electronic states (192 atoms): 16 s on one H200.", "search for low forms with the learned potential PET-MAD and D3(BJ) (200 atoms): 3,169 s on 16 vCPUs (AMD EPYC).", "HSE06-D3(BJ) single point, with a search for lower electronic states (200 atoms): 461 s on 16 vCPUs (AMD EPYC).", "a run of the DFT code that needed more memory (200 atoms): 569 s on 16 vCPUs (AMD EPYC).", "ωB97M-V single point, with a search for lower electronic states (200 atoms): 1,653 s on 32 vCPUs (Intel Xeon).", "r²SCAN+rVV10 relaxation of a molecule in the DFT code, with the learned potential OrbMol-v2 choosing the steps, 2 runs (14 to 22 atoms): 19 to 61 s each on 16 vCPUs (AMD EPYC).", "a run of the DFT code that needed more memory (14 atoms): 55 s on 8 vCPUs (AMD EPYC)."]}